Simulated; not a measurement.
{"material": "La2CCl", "space_group": "R-3m (166)", "method": "Plane-wave PAW DFT in our DFT code, on a perfect, fully ordered crystal, which may really be disordered, or stable only at another pressure or temperature. The main method, r²SCAN, relaxed it at 0 K within its space group, and searched its primitive cell for a lower electronic or magnetic state. Its Fermi surface is in r²SCAN, PBEsol, LAK (the meta-GGA of Lebeda, Aschebrock and Kümmel), HSE06 and r²SCAN with spin–orbit coupling, all from that structure and any moments, with no further search. Spin–orbit coupling is left out unless it's named. The interpolated bands were cut into sheets at a row of energies, for a thermal mean at 295 K, and Chambers's formula was summed over the electrons' semiclassical orbits on them, without magnetic breakdown. Except in any section on phonons, the scattering isn't calculated. Every state is assumed to have either the same mean free path λ or the same relaxation time, whose size then cancels from the weak-field Hall coefficient.", "definitions": "The Hall tensor R is that of E = (R B) × J, and is negative for electrons. Its mean is a third of its trace. The Hall density is 1/|eR|, from that mean, and counts the carriers only for a single round pocket. ρλ is the resistivity times an equal path, and its mean is that of the mean conductivity. The Hall mobility is the size of the mean R over the mean resistivity, so in an anisotropic metal it mixes directions. It's left out where the anisotropy is extreme, or puts it above the mobility for every choice of axes. The ballistic conductance is per area of the named plane. x lies along a, y in the plane of a and b, and z at right angles to both.", "tests": "Our tests, as shares of a Hall tensor's largest component (or of 0.5e-10 m³/C, if that is more), for assumed scattering: in the main method, finer meshes and sheets moved about 4,000 metals' tensors at 0 K by a median 0.3%, about one in 100 by over 10%, and the worst by 56%. Our own sum over the triangles stands in for the orbits where the usual sheets failed, where ρλ differs over tenfold between directions, or where the tensors at 0 and 295 K lie very far apart. In PBEsol, VASP with BoltzTraP2 repeated 131 cells of up to 8 atoms within a median 2.5% for equal paths and 5% for equal times, though a tenth were over about 20% off, and the worst 73%. The finer settings moved the mean transverse magnetoresistance at 100 T nm by a median 0.3% of itself and up to 20%, where it's over 0.001%. HSE06's k-mesh is twice as coarse as the others', and neither it nor the phonons' meshes were tested.", "lab_check": "Our Hall coefficients missed their lab check, which was fixed beforehand for equal paths. In 15 nonmagnetic compounds at room temperature, two of them silicides and none an aluminide, the main method's differed from the measured ones by a median 59%, with one sign wrong, and 5 of 14 elements' signs were wrong too. For equal times the compounds' differed by 57%, with no sign wrong. With the phonons' own scattering they differed by 39%, with no sign wrong, in the 14 that gave a value. Most of the measurements are of films or were read off figures, and three doubtful ones were left out. Other studies of three of our worst misses, which we looked for only afterwards, differ from those used by up to tenfold and lie nearer to ours, so these figures may overstate our errors up to twofold.", "doubts": ["Some of these results are doubtful; see the notes after them."], "with_the_phonons'_scattering": {"method": "The linearised Boltzmann equation was solved at 295 K, at each functional's own 0 K lattice and without spin–orbit coupling, with harmonic phonons and their couplings from density-functional perturbation theory. It leaves out thermal expansion, anharmonicity, defects and all other scattering. The mean free path is ρλ over the resistivity, averaged over three axes.", "by_method": {"r²SCAN": {"Hall_coefficient_1e-10_m3_C": {"field along a": -5.0, "field along c": -4.25, "mean": -4.75}, "resistivity_uohm_cm": {"along a": 33.9, "along c": 176.0, "mean": 46.4}, "mean_free_path_nm": 4.59, "Hall_mobility_cm2_V_s": 10.0, "cell_lengths_A": [3.867, 3.867, 21.966]}, "PBEsol": {"Hall_coefficient_1e-10_m3_C": {"field along a": -4.35, "field along c": -4.24, "mean": -4.32}, "resistivity_uohm_cm": {"along a": 25.7, "along c": 111.0, "mean": 34.5}, "mean_free_path_nm": 5.89, "Hall_mobility_cm2_V_s": 12.0, "cell_lengths_A": [3.811, 3.811, 21.636]}, "RPBE": {"Hall_coefficient_1e-10_m3_C": {"field along a": -4.9, "field along c": -4.22, "mean": -4.67}, "resistivity_uohm_cm": {"along a": 38.2, "along c": 322.0, "mean": 54.0}, "mean_free_path_nm": 4.11, "Hall_mobility_cm2_V_s": 8.7, "cell_lengths_A": [3.9, 3.9, 22.504]}}, "the_resistivity's_lab_check": "This method missed its lab check. At room temperature the main method differed from the measured phonon-limited resistivities of 10 compounds by a factor of 1.6 on average (7 too low). Studies of one compound can differ by 70%. It differed from 16 less certain values, most of which include defects' resistance, by a factor of 1.9 on average (15 too low)."}, "Hall_coefficient_at_295_K_for_assumed_scattering_1e-10_m3_C": {"r²SCAN": {"equal_mean_free_paths": {"field along a": -2.93, "field along c": -4.84, "mean": -3.57}, "equal_relaxation_times": {"field along a": -5.42, "field along c": -4.39, "mean": -5.08}}, "PBEsol": {"equal_mean_free_paths": {"field along a": -2.87, "field along c": -4.79, "mean": -3.51}, "equal_relaxation_times": {"field along a": -5.32, "field along c": -4.39, "mean": -5.01}}, "LAK": {"equal_mean_free_paths": {"field along a": -2.88, "field along c": -4.79, "mean": -3.51}, "equal_relaxation_times": {"field along a": -5.35, "field along c": -4.3, "mean": -5.0}}, "HSE06": {"equal_mean_free_paths": {"field along a": -3.05, "field along c": -5.1, "mean": -3.74}, "equal_relaxation_times": {"field along a": -5.06, "field along c": -4.51, "mean": -4.88}}, "r²SCAN with spin–orbit coupling": {"equal_mean_free_paths": {"field along a": -2.93, "field along c": -4.84, "mean": -3.57}, "equal_relaxation_times": {"field along a": -5.41, "field along c": -4.39, "mean": -5.07}}}, "its_mean_for_equal_paths": {"sign": "All 5 methods with a value have it negative, though they share that assumption.", "range_across_methods_1e-10_m3_C": 0.23, "as_percent_of_their_mean_size": 6.4}, "from_that_mean": {"r²SCAN": {"sign": "as of electrons", "Hall_density_1e22_per_cm3": 1.75, "Hall_density_per_atom": 0.415, "Hall_mobility_for_each_nm_of_path_cm2_V_s": 1.65}, "PBEsol": {"sign": "as of electrons", "Hall_density_1e22_per_cm3": 1.78, "Hall_density_per_atom": 0.421, "Hall_mobility_for_each_nm_of_path_cm2_V_s": 1.63}, "LAK": {"sign": "as of electrons", "Hall_density_1e22_per_cm3": 1.78, "Hall_density_per_atom": 0.421, "Hall_mobility_for_each_nm_of_path_cm2_V_s": 1.62}, "HSE06": {"sign": "as of electrons", "Hall_density_1e22_per_cm3": 1.67, "Hall_density_per_atom": 0.396, "Hall_mobility_for_each_nm_of_path_cm2_V_s": 1.72}, "r²SCAN with spin–orbit coupling": {"sign": "as of electrons", "Hall_density_1e22_per_cm3": 1.75, "Hall_density_per_atom": 0.415, "Hall_mobility_for_each_nm_of_path_cm2_V_s": 1.65}}, "by_band_in_r²SCAN_for_equal_paths": {"about": "The bands near the Fermi level, upwards in energy, but for those with next to no part. Two that a screw axis sticks together on a face of the zone count as one.", "bands": [{"percent_of_the_conductivity": 100.0, "part_of_the_mean_Hall_coefficient_1e-10_m3_C": -3.57}]}, "magnetoresistance": {"about": "The rise of the resistivity in a field, in % and to no finer than 0.001, for equal paths. It depends only on the field times the path. A mean is over fields and currents along x, y and z. These values have no lab check.", "transverse_mean": {"r²SCAN": {"100 T nm": 0.3, "1000 T nm": 17.0}, "PBEsol": {"100 T nm": 0.3, "1000 T nm": 17.0}, "LAK": {"100 T nm": 0.3, "1000 T nm": 17.0}, "HSE06": {"100 T nm": 0.27, "1000 T nm": 17.0}, "r²SCAN with spin–orbit coupling": {"100 T nm": 0.3, "1000 T nm": 17.0}}, "longitudinal_mean": {"r²SCAN": {"100 T nm": 0.12, "1000 T nm": 5.8}, "PBEsol": {"100 T nm": 0.12, "1000 T nm": 6.0}, "LAK": {"100 T nm": 0.12, "1000 T nm": 5.8}, "HSE06": {"100 T nm": 0.095, "1000 T nm": 5.4}, "r²SCAN with spin–orbit coupling": {"100 T nm": 0.12, "1000 T nm": 5.8}}, "in_r²SCAN_at_100_T_nm": {"field along x": {"current along x": 0.058, "current along y": 0.071, "current along z": 0.66}, "field along y": {"current along x": 0.073, "current along y": 0.053, "current along z": 0.66}, "field along z": {"current along x": 0.16, "current along y": 0.16, "current along z": 0.24}}}, "Fermi_surface": {"r²SCAN": {"rho_lambda_1e-16_ohm_m2": {"along a": 15.9, "along c": 77.4, "mean": 21.6}, "mean_speed_1e5_m_s": 5.37, "ballistic_conductance_1e15_S_m2": {"(0001)": 0.186, "(10-10)": 0.417, "(11-20)": 0.424, "(10-11)": 0.413}}, "PBEsol": {"rho_lambda_1e-16_ohm_m2": {"along a": 15.9, "along c": 73.2, "mean": 21.6}, "mean_speed_1e5_m_s": 5.09, "ballistic_conductance_1e15_S_m2": {"(0001)": 0.192, "(10-10)": 0.416, "(11-20)": 0.423, "(10-11)": 0.412}}, "LAK": {"rho_lambda_1e-16_ohm_m2": {"along a": 15.8, "along c": 80.6, "mean": 21.6}, "mean_speed_1e5_m_s": 5.39, "ballistic_conductance_1e15_S_m2": {"(0001)": 0.182, "(10-10)": 0.417, "(11-20)": 0.424, "(10-11)": 0.413}}, "HSE06": {"rho_lambda_1e-16_ohm_m2": {"along a": 15.7, "along c": 93.1, "mean": 21.8}, "mean_speed_1e5_m_s": 6.39, "ballistic_conductance_1e15_S_m2": {"(0001)": 0.17, "(10-10)": 0.418, "(11-20)": 0.424, "(10-11)": 0.414}}, "r²SCAN with spin–orbit coupling": {"rho_lambda_1e-16_ohm_m2": {"along a": 15.9, "along c": 77.4, "mean": 21.6}, "mean_speed_1e5_m_s": 5.38, "ballistic_conductance_1e15_S_m2": {"(0001)": 0.186, "(10-10)": 0.417, "(11-20)": 0.424, "(10-11)": 0.413}}}, "at_0_K": {"Hall_coefficient_1e-10_m3_C": {"r²SCAN": {"equal_mean_free_paths": {"field along a": -3.56, "field along c": -5.3, "mean": -4.14}, "equal_relaxation_times": {"field along a": -5.5, "field along c": -4.46, "mean": -5.15}}}, "largest_change_of_a_component_with_finer_meshes_and_sheets_in_r²SCAN": {"equal_mean_free_paths": {"1e-10_m3_C": 0.009, "percent_of_the_largest_component": 0.2}, "equal_relaxation_times": {"1e-10_m3_C": 0.003, "percent_of_the_largest_component": 0.1}}}, "copper_calculated_likewise": {"Hall_coefficient_at_295_K_1e-10_m3_C": {"with_the_phonons'_scattering": {"r²SCAN": -0.399, "PBEsol": -0.389, "RPBE": -0.477}, "equal_mean_free_paths": {"r²SCAN": -0.357, "PBEsol": -0.358, "LAK": -0.35, "HSE06": -0.375}, "equal_relaxation_times": {"r²SCAN": -0.452, "PBEsol": -0.453, "LAK": -0.444, "HSE06": -0.472}}, "transverse_magnetoresistance_at_100_T_nm_percent": {"r²SCAN": 0.027, "PBEsol": 0.027, "LAK": 0.027, "HSE06": 0.028}}, "structure_in_r²SCAN": {"conventional_cell": {"lengths_A": [3.8665, 3.8665, 21.966], "angles_deg": [90.0, 90.0, 120.0]}, "primitive_vectors_A": [[1.9333, 1.1162, 7.322], [-1.9333, 1.1162, 7.322], [0.0, -2.2323, 7.322]], "fractional_sites": [["La", 0.2686, 0.2686, 0.2686], ["La", 0.7314, 0.7314, 0.7314], ["C", 0.0, 0.0, 0.0], ["Cl", 0.5, 0.5, 0.5]]}, "notes_on_the_results": {"doubts": ["In r²SCAN its ρλ differs 4.9-fold between directions, so a polycrystal's Hall coefficient can lie far from this mean."]}, "run_times": ["r²SCAN relaxation of the crystal, with a search for lower electronic states, in our DFT code (4 atoms): 81 s on 32 vCPUs (AMD EPYC).", "r²SCAN Fermi sheets at 295 K, with their orbits in a magnetic field, in our DFT code (4 atoms): 28 s on 16 vCPUs (Intel Xeon).", "r²SCAN Fermi sheets at 0 K, with their orbits in a magnetic field, in our DFT code, 2 runs (4 atoms): 26 to 65 s each on 16 vCPUs (Intel Xeon).", "PBEsol Fermi sheets at 295 K, with their orbits in a magnetic field, in our DFT code (4 atoms): 32 s on 16 vCPUs (AMD EPYC 9755).", "LAK Fermi sheets at 295 K, with their orbits in a magnetic field, in our DFT code (4 atoms): 97 s on 16 vCPUs (Intel Xeon).", "HSE06 Fermi sheets at 295 K, with their orbits in a magnetic field, in our DFT code (4 atoms): 50 s on 16 vCPUs (AMD EPYC).", "r²SCAN with spin–orbit coupling Fermi sheets at 295 K, with their orbits in a magnetic field, in our DFT code (4 atoms): 118 s on 16 vCPUs (Intel Xeon).", "r²SCAN phonons and their Hall coefficient, in our DFT code (4 atoms): 1,744 s on 32 vCPUs (AMD EPYC 9755).", "PBEsol relaxation of the crystal, with a search for lower electronic states, in our DFT code (4 atoms): 144 s on 32 vCPUs (Intel Xeon).", "PBEsol phonons and their Hall coefficient, in our DFT code (4 atoms): 871 s on 32 vCPUs (Intel Xeon).", "RPBE relaxation of the crystal, with a search for lower electronic states, in our DFT code (4 atoms): 63 s on 32 vCPUs (AMD EPYC).", "RPBE phonons and their Hall coefficient, in our DFT code (4 atoms): 522 s on 32 vCPUs (AMD EPYC)."]}